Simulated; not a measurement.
{"formula": "FeSb2O4", "space_group": "P4_2/mbc", "property": "the optical frequencies, with the atoms that move in each", "method": {"name": "lattice dynamics at Γ, starting from the crystal as relaxed in LDA", "program": "our DFT code", "run_in": "LDA", "as_run": ["Our DFT code calculated the vibrations at Γ by perturbation theory in LDA, for the relaxed crystal, in its magnetic order."], "in_general": "The harmonic frequencies at the zone centre of the primitive cell are calculated in the ground state's own method and magnetic order, for a metal or an insulator. They leave out the longitudinal shift, anharmonicity and the rest of the zone, so they can't show that a crystal is stable. Against 15 or more crystals' measurements, r²SCAN's and HSE06's highest frequency was typically 2 or 3% off, more if soft. Our DFT code gives the force constants, or VASP the forces on displaced atoms, from which our own scripts take them. The scripts impose the crystal's symmetry and the acoustic sum rule, and find the modes.", "caveats": ["The ground state's runs didn't search the filling of the open d or f shell, so a state of lower energy, perhaps with a gap, may have been missed."]}, "notes": ["Our DFT code calculated the vibrations at Γ by perturbation theory in LDA, for the relaxed crystal, in its magnetic order."], "values": {"lowest_optical_vibration_at_Γ_in_cm⁻¹": 57, "highest_vibration_at_Γ_without_the_longitudinal_shift_in_cm⁻¹": 637}, "structure": {"cell": {"a": 7.988, "c": 5.574}, "sites": [["Fe", "4d", 0, 0.5, 0.25], ["Sb", "8h", 0.1489, 0.1429, 0], ["O", "8g", 0.1669, 0.6669, 0.25], ["O", "8h", 0.1249, 0.3968, 0]], "relaxed_in": "LDA", "starting_structure": "a measured one from the Crystallography Open Database"}, "notes_on_the_results": {"notes": ["Optical vibrations at Γ in cm⁻¹, each with the element that has the largest share of its kinetic energy: 57 (66% O), 57 (82% Sb), 79 (×2, 89% Sb), 86 (81% Sb), 88 (86% Sb), 90 (×2, 81% Sb), 101 (×2, 89% Sb), 107 (96% Sb), 117 (96% Sb), 120 (77% O), 121 (×2, 67% O), 122 (98% Sb), 140 (×2, 84% Sb), 152 (96% Sb), 154 (×2, 67% Sb), 162 (98% Sb), 168 (78% O), 176 (×2, 62% O), 182 (53% O), 183 (99% Sb), 187 (96% Sb), 194 (62% O), 204 (96% Sb), 213 (59% O), 254 (×2, 39% Sb), 291 (73% O), 298 (×2, 80% O), 300 (52% O), 300 (×2, 59% Fe), 314 (×2, 70% Fe), 361 (65% O), 366 (×2, 60% O), 375 (96% O), 416 (96% O), 418 (79% O), 439 (×2, 96% O), 441 (×2, 88% O), 461 (×2, 74% O), 469 (99% O), 489 (99% O), 490 (×2, 70% O), 507 (95% O), 520 (88% O), 525 (×2, 91% O), 527 (98% O), 530 (84% O), 535 (99% O), 536 (71% O), 538 (80% O), 539 (63% O), 539 (98% O), 551 (×2, 78% O), 552 (×2, 88% O), 555 (×2, 78% O), 562 (100% O), 600 (99% O), 604 (98% O), 613 (×2, 97% O), 625 (98% O), 637 (95% O).", "Each element's frequency in cm⁻¹, if one of its atoms moved in every primitive cell, all in step, with the other atoms held, as a root mean square over sites and directions: Fe 359, Sb 165 and O 452. The root mean square of all the frequencies at Γ, with the three acoustic ones as zero, is 378 cm⁻¹."]}, "run_times": {"this_calculation": ["Our DFT code, LDA DFPT Γ-point phonons with their ground state (28 atoms, 250 k-points, spin-polarised): 3.2 h on 16 vCPUs (Intel Xeon)."]}}